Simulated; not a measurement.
{"formula": "Pb5ZrTi4O15", "space_group": "Cmm2", "property": "surface energy and band edges", "of": {"face": "(1 3 0)", "terminations": ["PbO, with O at 0.39 Å beneath it as cut", "O, with TiO at 0.09 Å beneath it as cut"]}, "method": {"name": "r²SCAN on a slab, with HSE06 for the band edges that are marked so", "program": "dft", "known_error": "In our tests on ten faces, ionisation energies were on average 0.4 eV off in HSE06 and 0.8 in r²SCAN, and up to 1.1 and 1.7 too low (MgO), and seven faces' affinities 0.3 and 0.4 eV off on average, and up to 0.9 and 1.2; the surface energy is untested."}, "notes": ["The slab's two sides differ, so its energy and stress are their means, and any pair of numbers is in the order of the terminations.", "The slab is bare and stoichiometric. A learned potential (PET-OMat) chose its cut and starting positions, from which r²SCAN relaxed it, with its middle held. A reconstruction may have been missed.", "The remaining notes are on the crystal's structure and ground state.", "The gap in r²SCAN is typically 20 to 30% too narrow, by our tests."], "caution": "Some of these results are doubtful; see the notes after them.", "structure": {"cell": {"a": 5.526, "b": 27.645, "c": 4.381}, "sites": [["Pb", "2a", 0, 0, 0], ["Pb", "4e", 0, 0.2004, -0.0056], ["Pb", "4e", 0, 0.3974, 0.9962], ["Zr", "2b", 0, 0.5, 0.4433], ["Ti", "4e", 0, 0.1025, 0.4478], ["Ti", "4e", 0, 0.2991, 0.4461], ["O", "2b", 0, 0.5, 0.8924], ["O", "4c", 0.25, 0.25, 0.3507], ["O", "4e", 0, 0.103, 0.8459], ["O", "4e", 0, 0.2997, 0.8443], ["O", "8f", 0.2403, 0.0529, 0.3517], ["O", "8f", 0.2484, 0.3485, 0.3477]], "relaxed_in": "r²SCAN", "starting_structure": "a calculated one from the Materials Project", "slab": {"atoms": 125, "thickness_A": 23.7, "surface_cell": {"a": 4.38, "b": 16.12, "gamma": 90.0}}}, "values": {"mean_surface_energy_J_per_m2": 0.99, "ionisation_energy_eV": [5.53, 5.54], "electron_affinity_eV": [3.23, 3.24], "ionisation_energy_hse06_eV": [5.9, 5.91], "electron_affinity_hse06_eV": [2.7, 2.7], "mean_tensile_surface_stress_averaged_over_directions_N_per_m": 0.9, "outer_atoms_move_out_from_slab_middle_A": [{"O": 0.22, "Pb": -0.06}, {"O": -0.01}]}, "ground_state": {"method": "r²SCAN", "program": "dft", "energy_above_hull_meV_per_atom": 10, "magnetic_order": "none"}, "notes_on_the_results": {"notes": ["The cut breaks 17.0 Pb–O (2.47 to 2.84 Å) and 7.1 Ti–O (1.96 to 1.98 Å) bonds per nm², besides 1.4 Pb–O (2.93 Å) contacts, for the two new faces together.", "The values leave out spin–orbit coupling, which takes the crystal's gap from 2.30 to 2.27 eV, and can move both band edges.", "Another cut of this face, which the learned potential puts about as low or lower, wasn't calculated to the end or failed a check."]}, "run_times": {"this_property": ["The learned potential PET-OMat, first guess at the structure, which DFT may not use (25 atoms): 8 s on 4 vCPUs (Intel Xeon).", "The learned potential PET-OMat, screening and relaxations of candidate slabs, 3 runs (at most 128 atoms): from 87 s (1 face) to 12 min (14 faces) on 16 vCPUs (AMD EPYC), summing to 16 min.", "r²SCAN single point, 18 runs: from 17 s (75 atoms, 3 k-points, cell with vacuum) to 12 min (125 atoms, 52 k-points, cell with vacuum) on 16 vCPUs (AMD EPYC), summing to 53 min.", "r²SCAN single point, 5 runs (25 atoms): from 24 s (9 k-points, cell with vacuum) to 41 s (70 k-points) on 4 vCPUs (AMD EPYC), summing to 2.6 min.", "r²SCAN relaxation in a fixed cell, 8 runs (cell with vacuum): from 11 s (25 atoms, 12 k-points, 8 steps) to 3.2 min (125 atoms, 4 k-points, 10 steps) on 16 vCPUs (AMD EPYC), summing to 11 min.", "r²SCAN single point with band energies, 4 runs (cell with vacuum): from 73 s (50 atoms, 20 k-points, bands at 46 k-points) to 5.2 min (125 atoms, 10 k-points, bands at 26 k-points) on 16 vCPUs (AMD EPYC), summing to 14 min.", "r²SCAN single point with band energies, 2 runs (25 atoms, bands at 1 k-point): 20 s (32 k-points) and 21 s (30 k-points) on 4 vCPUs (AMD EPYC).", "HSE06 single point with band energies (25 atoms, 30 k-points, bands at 4 k-points): 47 s on 16 vCPUs (AMD EPYC).", "HSE06 single point, 3 runs (cell with vacuum): from 30 s (25 atoms, 9 k-points) to 2.0 min (75 atoms, 3 k-points) on 16 vCPUs (AMD EPYC), summing to 4.4 min.", "Together these used 27 vCPU-hours.", "These runs were for 5 cuts of its faces together."]}}